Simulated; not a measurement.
{"formula": "Rb3Bi(PO4)2", "space_group": "P-3m1", "property": "electric field gradients and quadrupole couplings", "method": {"name": "r²SCAN", "program": "dft", "known_error": "In our tests on 74 crystals, 83 quadrupole couplings of various elements lay typically 10% from the measured ones, and within 25% four times in five, though small ones can be far off."}, "notes": ["The gradients are for atoms at rest. Vzz is the tensor's principal value of largest size. A coupling is the size of eQVzz/h, for the isotope's tabulated quadrupole moment Q (Stone, IAEA, INDC(NDS)-0833, 2021, and for Bi arXiv:2503.19488). A site's number counts its element's sites in the structure's order. The gradients are calculated with harder PAW data than usual, which can change the gradients at elements other than Bi by about a tenth.", "Spin–orbit coupling is left out, which can move the gradients at and beside Bi. In our tests it moved some heavy elements' by next to nothing, and Bi's in Bi₂Se₃ by over half.", "The remaining notes are on the crystal's structure and ground state.", "With spin–orbit coupling a gap in r²SCAN is usually too narrow, so it needn't be nearer the real one than the gap without."], "values": {"sites": {"Rb1": {"Vzz_1e21_V_per_m2": -0.189, "asymmetry": 0.0, "isotope": "87Rb", "quadrupole_coupling_size_MHz": 0.609, "highest_NQR_line_MHz": 0.305}, "Rb2": {"Vzz_1e21_V_per_m2": 1.07, "asymmetry": 0.0, "isotope": "87Rb", "quadrupole_coupling_size_MHz": 3.44, "highest_NQR_line_MHz": 1.72}, "Bi": {"Vzz_1e21_V_per_m2": 12.3, "asymmetry": 0.0, "Vzz_axis": "along c", "isotope": "209Bi", "quadrupole_coupling_size_MHz": 126, "highest_NQR_line_MHz": 21.0}, "P": {"Vzz_1e21_V_per_m2": -2.88, "asymmetry": 0.0}, "O1": {"Vzz_1e21_V_per_m2": 7.41, "asymmetry": 0.0, "isotope": "17O", "quadrupole_coupling_size_MHz": 4.59, "highest_NQR_line_MHz": 1.38}, "O2": {"Vzz_1e21_V_per_m2": 10.0, "asymmetry": 0.03, "isotope": "17O", "quadrupole_coupling_size_MHz": 6.22, "highest_NQR_line_MHz": 1.87}}}, "structure": {"cell": {"a": 5.776, "c": 8.163}, "sites": [["Rb", "1a", 0, 0, 0], ["Rb", "2d", "1/3", "2/3", 0.2529], ["Bi", "1b", 0, 0, 0.5], ["P", "2d", "1/3", "2/3", 0.737], ["O", "2d", "1/3", "2/3", 0.922], ["O", "6i", 0.187, 0.813, 0.6716]], "relaxed_in": "r²SCAN", "starting_structure": "a calculated one from the Alexandria database"}, "ground_state": {"method": "r²SCAN", "program": "dft", "energy_above_hull_meV_per_atom": 10, "magnetic_order": "none"}, "notes_on_the_results": {"notes": ["By Löwdin's projections, Bi's p orbital along the axis of Vzz holds 0.45 electrons, and the two across it 0.48 each on average. These counts move charge from anions to cations, so they compare only between sites with like neighbours, and to about 0.03 electron. In our tests an imbalance of under 0.2 electron followed the gradient poorly.", "The remaining notes are on the crystal's structure and ground state.", "Without spin–orbit coupling, a wide gap in r²SCAN of an oxide of Bi is typically within about 10% of the measured edge of absorption."]}, "run_times": {"this_property": ["r²SCAN single point with electric field gradients (14 atoms, 240 k-points, 800 eV cutoff): 28 s on 4 vCPUs (AMD EPYC).", "r²SCAN single point (14 atoms, 240 k-points): 15 s on 4 vCPUs (AMD EPYC).", "Together these used 2.9 vCPU-minutes."]}}